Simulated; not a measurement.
{"formula": "K2SCl4", "space_group": "I4/mmm", "property": "electric field gradients and quadrupole couplings", "method": {"name": "r²SCAN+rVV10", "program": "dft", "known_error": "In our tests on 74 crystals, 83 quadrupole couplings of various elements lay typically 10% from the measured ones, and within 25% four times in five, though small ones can be far off."}, "notes": ["The gradients are for atoms at rest. Vzz is the tensor's principal value of largest size. A coupling is the size of eQVzz/h, for the isotope's tabulated quadrupole moment Q (Stone, IAEA, INDC(NDS)-0833, 2021).", "The remaining notes are on the crystal's structure and ground state.", "The gap of a halide in r²SCAN+rVV10 is typically 25 to 35% too narrow, by our tests."], "structure": {"cell": {"a": 6.959, "c": 8.132}, "sites": [["K", "4d", 0, 0.5, 0.25], ["S", "2a", 0, 0, 0], ["Cl", "8h", 0.2401, 0.2401, 0]], "relaxed_in": "r²SCAN+rVV10", "starting_structure": "a calculated one from the Alexandria database"}, "values": {"sites": {"K": {"Vzz_1e21_V_per_m2": -0.35, "asymmetry": 0.0, "isotope": "39K", "quadrupole_coupling_size_MHz": 0.512, "highest_NQR_line_MHz": 0.256}, "S": {"Vzz_1e21_V_per_m2": -49.8, "asymmetry": 0.0, "isotope": "33S", "quadrupole_coupling_size_MHz": 83.5, "highest_NQR_line_MHz": 41.7}, "Cl": {"Vzz_1e21_V_per_m2": 19.3, "asymmetry": 0.05, "Vzz_axis": "at right angles to c (towards a neighbouring S)", "isotope": "35Cl", "quadrupole_coupling_size_MHz": 38.2, "highest_NQR_line_MHz": 19.1}}}, "ground_state": {"method": "r²SCAN+rVV10", "program": "dft", "energy_above_hull_meV_per_atom": 61, "magnetic_order": "none"}, "notes_on_the_results": {"notes": ["Among the atoms of Cl, Vzz lies along 2 different directions.", "By Löwdin's projections, Cl's p orbital along the axis of Vzz holds 1.57 electrons, and the two across it 1.95 each on average. These counts move charge from anions to cations, so they compare only between sites with like neighbours, and to about 0.03 electron. In our tests such counts followed large changes of a gradient, but not always those of about 10%."]}, "run_times": {"this_property": ["r²SCAN+rVV10 single point with electric field gradients (7 atoms, 192 k-points): 6 s on 4 vCPUs (Intel Xeon).", "r²SCAN+rVV10 single point (7 atoms, 192 k-points): 7 s on 4 vCPUs (Intel Xeon).", "Together these used 52 vCPU-seconds."]}}